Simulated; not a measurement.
{"formula": "Sr3Mg2In4", "space_group": "C2/m", "property": "plasma frequency and Fermi velocity", "method": {"name": "r²SCAN", "program": "The DFT code and BoltzTraP2 26.3.1", "known_error": "In our tests on 28 metals, its plasma frequencies missed the measured ones by 13% in the median and were mostly too high, most of all in the magnets Fe and FeSn, at 1.7 and 2.6 times the measured."}, "notes": ["BoltzTraP2 interpolated the bands from 614 irreducible k-points. The sums over the Fermi surface are at 300 K, without spin–orbit coupling. The plasma frequency is Drude's, unscreened. All electrons are taken to have one mean free path λ, which isn't calculated. Correlations that make electrons heavier are left out."], "caution": "The crystal's structure or ground state is in some doubt; see the notes after the results.", "structure": {"cell": {"a": 12.24, "b": 5.007, "c": 9.699, "beta": 109.91}, "sites": [["Sr", "2a", 0, 0, 0], ["Sr", "4i", 0.3626, 0, 0.314], ["Mg", "4i", 0.3333, 0, 0.6635], ["In", "4i", 0.0792, 0, 0.4093], ["In", "4i", 0.2712, 0, 0.9313]], "relaxed_in": "r²SCAN", "starting_structure": "a calculated one from the Alexandria database"}, "values": {"plasma_frequency_eV": 3.04, "rms_fermi_velocity_1e5_m_per_s": 4.89, "resistivity_times_mean_free_path_1e-16_ohm_m2": 27.3, "lowest_plasma_frequency_eV": 2.65, "highest_plasma_frequency_eV": 3.27, "resistivity_times_mean_free_path_along_best_axis_1e-16_ohm_m2": 23.6, "resistivity_times_mean_free_path_along_worst_axis_1e-16_ohm_m2": 36.9}, "ground_state": {"method": "r²SCAN", "program": "dft", "energy_above_hull_meV_per_atom": 31, "magnetic_order": "none"}, "notes_on_the_results": {"notes": ["The plasma frequency is 3.27 eV at 4° from the normal to the bc plane, 3.17 along b and 2.65 at 4° from c, with a root mean square of 3.04. On their own k-mesh, these sums have 0.46 states per eV and atom at the Fermi level.", "The resistivity times λ is 23.6 × 10⁻¹⁶ Ω m² at 5° from the normal to the bc plane, 24.7 along b and 36.9 at 5° from c, with a harmonic mean of 27.3.", "The remaining notes are on the crystal's structure and ground state.", "The crystal's relaxation moved far from the starting structure."]}, "run_times": {"this_property": ["r²SCAN single point with band energies, 5 runs (9 atoms, 180 k-points): from 11 s (bands at 82 k-points) to 20 s (bands at 614 k-points) on 16 vCPUs (AMD EPYC), summing to 87 s.", "BoltzTraP2, band interpolation and Boltzmann transport, 3 runs (9 atoms, 5 bands): from 3 s (82 irreducible k-points) to 5 s (614 irreducible k-points) on 4 vCPUs (AMD EPYC), summing to 11 s.", "Together these used 24 vCPU-minutes."]}}